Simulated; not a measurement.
{"formula": "CuAlSe2", "space_group": "I-42d", "property": "relaxed structure and ground state", "method": {"name": "BEEF-vdW", "program": "VASP 6.6.1", "in_general": "The crystal is relaxed with density functional theory in VASP, a plane-wave PAW code, using BEEF-vdW, a nonlocal van der Waals functional that was trained on molecules, solids and surfaces, with spin. DFT starts from a learned potential's guess (PET-MAD or PET-OMat) where that lies near the starting structure, and from the starting structure too where the guess goes far. A few collinear magnetic orders are tried wherever a moment survives, and the relaxation keeps the starting symmetry unless such an order lowers it. All this is at 0 K, for perfectly ordered crystals, without zero-point energy, spin–orbit coupling or a Hubbard U. VASP gives the energies, forces and stresses, and our own optimiser moves the atoms and the cell, with the stress corrected for the finite cutoff."}, "structure": {"cell": {"a": 5.7, "c": 11.194}, "sites": [["Cu", "4a", 0, 0, 0], ["Al", "4b", 0, 0, 0.5], ["Se", "8d", 0.2561, 0.25, 0.125]], "relaxed_in": "BEEF-vdW", "starting_structure": "a measured one from the Crystallography Open Database", "before_relaxation": {"space_group": "I-42d", "cell": {"a": 5.617, "c": 10.922}, "sites": [["Cu", "4a", 0, 0, 0], ["Al", "4b", 0, 0, 0.5], ["Se", "8d", 0.26, 0.25, 0.125]]}}, "values": {"volume_Å3_per_atom": 22.73, "density_g_per_cm3": 4.54, "formation_energy_eV_per_atom": -0.629, "band_gap_eV": 0.93, "least_direct_gap_eV": 0.93, "magnetic_order": "none"}, "measured": ["Measured at an unlisted temperature: a = 5.617 Å and c = 10.922 Å (Hahn et al., Zeitschrift für anorganische und allgemeine Chemie 271, 153, 1953; COD 1542202). The relaxed volume is 5.5% larger. In the measured cell, the relaxed fractional coordinates put every atom within 0.03 Å of its measured place."], "notes_on_the_results": {"notes": ["Relaxed CuAlSe₂: space group I-42d, 8 atoms in the primitive cell, 22.73 Å³ per atom, 4.54 g/cm³", "Neighbours: Cu has 4 Se at 2.47 Å [CuSe₄ tetrahedron]. Al has 4 Se at 2.43 Å [AlSe₄ tetrahedron]. Se has 2 Al at 2.43 Å and 2 Cu at 2.47 Å. The shortest Cu–Cu distance is 3.99 Å, Cu–Al 3.99 Å and Al–Al 3.99 Å.", "Formation energy: −0.629 eV per atom, from fcc Cu (space group Fm-3m), fcc Al (space group Fm-3m) and trigonal Se (space group P3_121).", "Magnetism: no moments survive from a start with parallel spins.", "Band gap (BEEF-vdW): 0.93 eV, direct, at Γ."]}, "run_times": {"this_calculation": ["VASP, BEEF-vdW single point, 3 runs (8 atoms): from 23 s (32 k-points, spin-polarised, light settings) to 32 s (128 k-points) on 16 vCPUs (Intel Xeon), summing to 83 s.", "The learned potential PET-OMat, finite-difference Hessian to precondition DFT's relaxation (8 atoms): 9 s on 4 vCPUs (AMD EPYC).", "VASP, BEEF-vdW relaxation (8 atoms, 75 k-points, 3 steps): 67 s on 16 vCPUs (Intel Xeon).", "VASP, BEEF-vdW single point with band energies (8 atoms, 147 k-points, bands at 73 k-points): 58 s on 16 vCPUs (Intel Xeon).", "Together these used 56 vCPU-minutes."]}}